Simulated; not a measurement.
{"formula": "TeO2", "space_group": "Pbca", "property": "point defect", "of": {"defect": "Sb on Te's site"}, "method": {"name": "HSE06 supercell at one k-point, with the atoms held where r²SCAN+rVV10 left them after a search in PBEsol, and corrected for its size", "program": "VASP 6.6.1, with our DFT code for the band gap and the permittivities, and pydefect 0.10.1 for the correction", "known_error": "Twenty donors' levels were 0.13 eV from measured ones on average, but the eight deeper than 0.1 eV were 0.3 off and the worst 1.2; it binds localised holes less deeply than our study in r²SCAN, by up to 2 eV in the widest gaps."}, "notes": ["Charges from +1 to −1 were calculated, in a supercell of 96 atoms whose images lie 11.2 Å apart. There, at one mean-value k-point, away from Γ, VASP relaxed seven defect structures with PBEsol, and then, with r²SCAN+rVV10, the best at each charge that the defect held. A relaxation stops, often at its first step in the second functional, once it is predicted to gain under 4 meV more in the first or 8 meV in the second, and that gain is counted. One that runs out of steps may have up to 50 meV left. The size correction (after Kumagai and Oba) uses a static permittivity of 8 to 23 by axis.", "Only the nearest neighbours are listed, so longer bonds may be left out.", "The remaining notes are on the crystal's structure and ground state.", "A real form can lie above another if it is made at high pressure or temperature. DFT can also misrank two forms, as r²SCAN puts rutile above anatase, and hcp Co above bcc.", "The gap in r²SCAN+rVV10 is typically 20 to 30% too narrow, by our tests."], "caution": "Some of these results are doubtful; see the notes after them.", "values": {"host_band_gap_eV": 3.29, "stable_charges": [1, -1], "transition_levels": [{"charges": "+1/-1", "above_valence_band_eV": 1.22, "below_conduction_band_eV": 2.07}]}, "structure": {"cell": {"a": 5.359, "b": 5.61, "c": 12.159}, "sites": [["Te", "8c", 0.0205, 0.123, 0.1177], ["O", "8c", 0.139, 0.1697, 0.9715], ["O", "8c", 0.2137, 0.0808, 0.6666]], "relaxed_in": "r²SCAN+rVV10", "starting_structure": "a measured one from the Crystallography Open Database"}, "ground_state": {"method": "r²SCAN+rVV10", "program": "our DFT code", "energy_above_hull_meV_per_atom": 7, "magnetic_order": "none"}, "notes_on_the_results": {"notes": ["VASP then ran HSE06 on four of the defect's structures and on the perfect cell, with the atoms held. Those are the states that were stable in r²SCAN or might become so, and the hybrid hasn't tested any other charge. The valence-band top is the perfect cell's highest level, moved by r²SCAN's step from its k-point to the true top, and the gap of 3.3 eV is HSE06's by our DFT code. These values leave out spin–orbit coupling, which narrows the ground state's gap by 0.07 eV.", "As the Fermi level rises through the gap, the defect's charge goes from +1 to −1. (+1/−1) lies 1.22 eV above the valence-band top and 2.07 eV below the conduction-band bottom. It takes more than one electron at once (negative U), and there the charge 0 lies 0.10 eV higher.", "Counting from the valence-band top, the study from r²SCAN+rVV10's energies, in the same gap, has (+1/0) unsettled at 1.10 eV; (0/−1) at 1.18 eV. That study's energy at a charge of 0 isn't plain r²SCAN's, whose self-interaction tends to spread a carrier. The trapped hole's energy is taken from its orbital, as calculated in the same structure without that carrier.", "At a charge of −1, it has 4 O at 2.01 to 2.25 Å, where Te had 4 O at 1.91 to 2.15 Å. At a charge of +1, it has 5 O at 1.92 to 2.05 Å, where Te had 4 O at 1.91 to 2.15 Å, and lies 0.5 Å off the site.", "With self-interaction taken out, the study in r²SCAN traps a hole 1.18 eV from the valence-band top, at a charge of 0. Methods can differ by half an eV or more on such a carrier, even on one structure.", "HSE06 often makes so wide a gap too narrow, by a few tenths of an eV or, in the widest, by over 2 eV, so levels may lie further from one edge or both than is given, and one just inside the true gap may be missed.", "The remaining notes are on the crystal's structure and ground state.", "The crystal lies 7 meV per atom above another structure of this formula, a measured one (COD 1530871) in space group P4_32_12, whose strongest bonds, judged by their lengths, form a three-dimensional network."]}, "run_times": {"this_property": ["Our DFT code, r²SCAN single point, 2 runs (24 atoms): 9 s (24 k-points) and 24 s (100 k-points) on 4 vCPUs (AMD EPYC).", "Our DFT code, r²SCAN single point with band energies (24 atoms, 24 k-points, bands at 70 k-points): 13 s on 16 vCPUs (AMD EPYC).", "Our DFT code, r²SCAN single point with band energies, 2 runs (24 atoms): 12 s (24 k-points, bands at 12 k-points) and 24 s (64 k-points, bands at 4 k-points) on 4 vCPUs (AMD EPYC).", "Our DFT code, HSE06 single point with band energies (24 atoms, 24 k-points, bands at 1 k-point): 91 s on 16 vCPUs (AMD EPYC).", "Our DFT code, r²SCAN DFPT Γ-point phonons, permittivity and Born charges with their ground state (24 atoms, 48 k-points, further k-points of its own for the field's response): 84 s on 16 vCPUs (AMD EPYC).", "pydefect, finite-size charge corrections, 16 runs: 2 to 7 s each on 4 vCPUs (AMD EPYC), summing to 56 s.", "Its runs, timed or not, include those on the perfect crystal, and the semilocal search for the defect's structures."]}}